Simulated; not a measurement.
{"formula": "MgMnP4O12", "space_group": "C2/c", "property": "band gap", "method": {"name": "HSE06, without phonons or spin–orbit coupling", "program": "dft", "known_error": "We have no test on such salts of divalent manganese, and in our tests on ten ionic halides without moments, to which it gave 4 to 6 eV, HSE06 was 1.1 to 2.6 eV narrower than the measured band gap."}, "notes": ["Excitations within a partly filled d shell can absorb light far below this gap.", "Coordinates of k are in the reciprocal axes of the conventional cell.", "The remaining notes are on the crystal's structure and ground state.", "r²SCAN+U can choose the wrong magnetic order, or give one to a crystal that really has none."], "structure": {"cell": {"a": 11.94, "b": 8.323, "c": 10.236, "beta": 119.55}, "sites": [["Mg", "4e", 0, 0.546, 0.25], ["Mn", "4c", 0.25, 0.25, 0], ["P", "8f", 0.0098, 0.2404, 0.4796], ["P", "8f", 0.1966, 0.0107, 0.6925], ["O", "8f", 0.0281, 0.378, 0.4025], ["O", "8f", 0.0416, 0.2669, 0.9139], ["O", "8f", 0.0785, 0.1095, 0.1434], ["O", "8f", 0.1433, 0.1463, 0.5652], ["O", "8f", 0.1987, 0.4273, 0.8228], ["O", "8f", 0.2285, 0.077, 0.84]], "relaxed_in": "r²SCAN+U (U = 1.7 eV on Mn)", "starting_structure": "a calculated one from the Materials Project"}, "values": {"band_gap_eV": 5.82, "gap_type": "indirect, but nearly direct", "valence_top_at": "zone-boundary point k = (1, 0, −0.5)", "conduction_bottom_at": "Γ", "least_direct_gap_eV": 5.84, "least_direct_gap_at": "Γ", "sizes_of_the_largest_moments_within_atomic_spheres_μB": {"Mn": 4.23}}, "ground_state": {"method": "r²SCAN+U", "program": "dft", "energy_above_hull_meV_per_atom": 5, "band_gap_eV": 4.75, "magnetic_order": "antiferromagnetic"}, "run_times": {"this_property": ["HSE06 single point with band energies (36 atoms, 16 k-points, bands at 4 k-points, spin-polarised): 98 s on 16 vCPUs (AMD EPYC)."]}}